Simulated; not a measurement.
{"formula": "MgPuO4", "space_group": "P2_1/c", "property": "magnetic ordering temperature, exchange couplings and magnons", "method": {"name": "r²SCAN+U (U = 1 eV on Pu) fit to collinear orders' energies, with a classical Monte Carlo", "program": "The DFT code and UppASD 6.0.2", "known_error": "Our tests had too few crystals with such spins to give its error."}, "notes": ["These values belong to the calculated collinear order, which may well not be the real one, and another order would have others.", "The couplings are from the energies of collinear orders, with the relaxed crystal held. 21 runs were made, in cells of up to 24 atoms. The k-meshes have 32 to 64 points.", "The Curie–Weiss temperature is much rougher than an ordering temperature, and can have the wrong sign where couplings compete.", "With the same couplings, quantum spins S would have mean-field and Curie–Weiss temperatures (S + 1)/S times as large as these classical ones.", "With a U the couplings and magnons may still be too strong. Classical spins order too low, which can hide that in the temperature.", "The remaining notes are on the crystal's structure and ground state.", "r²SCAN+U can choose the wrong magnetic order, or give one to a crystal that really has none."], "caution": "Some of these results are doubtful; see the notes after them.", "values": {"curie_temperature_K": null}, "structure": {"cell": {"a": 5.695, "b": 4.96, "c": 6.047, "beta": 115.31}, "sites": [["Mg", "2a", 0, 0, 0], ["Pu", "2d", 0.5, 0, 0.5], ["O", "4e", 0.1792, 0.1899, 0.3611], ["O", "4e", 0.3348, 0.6998, 0.6613]], "relaxed_in": "r²SCAN+U (U = 1 eV on Pu)", "starting_structure": "a guess, made by putting other elements into another crystal's structure, and relaxing or resizing it with learned potentials"}, "ground_state": {"method": "r²SCAN+U", "program": "dft", "energy_above_hull_meV_per_atom": 85, "magnetic_order": "ferromagnetic", "kind_of_order_is_decided_in_this_method": false}, "notes_on_the_results": {"notes": ["Because of the f moments of Pu, none of the figures below is given as a value.", "They are fitted to E = −Σ J e·e over pairs of unit vectors, so a positive J favours parallel spins. There are 8 couplings, out to 7.8 Å, which take in those of longer bonds. Of the couplings, 1 is too small to tell from none, and taken as none. The fit has no separate term for 2 bonds within that reach, the shortest at 7.55 Å, so their couplings are either missing or taken in by others. The fit misses the energies by 0.04 meV per spin, where those energies span 12 meV per spin. The spins are Pu 2.0 μB, by the orders' net moments. Spin–orbit coupling is left out, and the functional describes the f moments of Pu badly, so what follows may be far from the truth.", "The chief couplings in meV, each with the first atom's number of such neighbours: Pu–Pu +2.92 (4 at 3.91 Å), +0.51 (2 at 4.96 Å), +0.17 (2 at 5.69 Å), +0.04 (4 at 5.74 Å), +0.19 (2 at 6.05 Å), −0.16 (2 at 6.29 Å), +0.54 (2 at 7.82 Å).", "All of one atom's couplings add up to: Pu +14.3 meV.", "In the model this order is stable against every small turn, so no spiral, canting or other order lies lower.", "In a classical Monte Carlo (UppASD) it orders at 33 K, against 55 K in mean field. In one direction its order has next to no stiffness, since its layers or chains are hardly coupled or since couplings cancel, and a lone layer or chain of such spins never quite orders. So the Monte Carlo's figure is only an estimate: the temperature at which the order spreads across the finite sample that was simulated, or across one of its layers. Whether and where the real crystal orders would depend on its anisotropy and on quantum fluctuations, which are left out. The Curie–Weiss temperature is +55 K for these classical spins.", "Magnons, by UppASD's linear spin-wave theory without anisotropy: their band is 24 meV wide, and the stiffness D of ħω = Dq² is 22 meV Å², the geometric mean of three principal values that run from 2.1 to 79. That is an exchange stiffness A of 0.23 pJ/m.", "The remaining notes are on the crystal's structure and ground state.", "The ground state's moments on plutonium are the spins alone, without the orbital moments that spin–orbit coupling brings. The real moments on plutonium, and their order, may be quite different, or they may vanish.", "The magnetic order is undecided, since the lowest states are too close to rank with confidence.", "The gap depends on the order: in r²SCAN+U and on the same k-points, another state, with opposed spins and no net moment, has a gap that is 0.10 eV wider."]}, "run_times": {"this_property": ["r²SCAN+U single point, 13 runs (24 atoms, spin-polarised): from 22 s to 57 s (both of those: 36 k-points) on 16 vCPUs, summing to 9.1 min.", "r²SCAN+U single point, 8 runs (spin-polarised): from 36 s (12 atoms, 64 k-points) to 3.2 min (24 atoms, 32 k-points) on 4 vCPUs, summing to 15 min.", "UppASD, classical Heisenberg Monte Carlo temperature scan with the model's ground state and spin waves (2 spins and 18 couplings per cell, supercells of some thousands of spins): 20 s on 16 vCPUs (AMD EPYC).", "Together these used 3.5 vCPU-hours."]}}